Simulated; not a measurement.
{"formula": "K3Tl3PtO8", "space_group": "R-3m", "property": "electric field gradients and quadrupole couplings", "method": {"name": "r²SCAN", "program": "dft", "known_error": "In our tests on 74 crystals, 83 quadrupole couplings of various elements lay typically 10% from the measured ones, and within 25% four times in five, though small ones can be far off."}, "notes": ["The gradients are for atoms at rest. Vzz is the tensor's principal value of largest size. A coupling is the size of eQVzz/h, for the isotope's tabulated quadrupole moment Q (Stone, IAEA, INDC(NDS)-0833, 2021). A site's number counts its element's sites in the structure's order.", "Spin–orbit coupling is left out, which can move the gradients at and beside Tl and Pt. In our tests it moved some heavy elements' by next to nothing, and Bi's in Bi₂Se₃ by over half.", "We haven't compared a gradient at Tl with measurement, so the known error doesn't cover it.", "The remaining notes are on the crystal's structure and ground state.", "In our tests on compounds of Rh, Ir, Pd, Pt or Au with oxygen or a halogen, the gap in r²SCAN was typically 30 to 50% narrower than HSE06's, which may itself be too wide.", "With spin–orbit coupling a gap in r²SCAN is usually too narrow, so it needn't be nearer the real one than the gap without."], "values": {"sites": {"K": {"Vzz_1e21_V_per_m2": -4.27, "asymmetry": 0.1, "Vzz_axis": "along c", "isotope": "39K", "quadrupole_coupling_size_MHz": 6.22, "highest_NQR_line_MHz": 3.12}, "Tl": {"Vzz_1e21_V_per_m2": 24.7, "asymmetry": 0.11}, "Pt": {"Vzz_1e21_V_per_m2": null}, "O1": {"Vzz_1e21_V_per_m2": -2.46, "asymmetry": 0.0, "isotope": "17O", "quadrupole_coupling_size_MHz": 1.52, "highest_NQR_line_MHz": 0.457}, "O2": {"Vzz_1e21_V_per_m2": 8.98, "asymmetry": 0.41, "isotope": "17O", "quadrupole_coupling_size_MHz": 5.56, "highest_NQR_line_MHz": 1.62}}}, "structure": {"cell": {"a": 6.751, "c": 18.43}, "sites": [["K", "9d", 0.5, 0, 0.5], ["Tl", "9e", 0.5, 0, 0], ["Pt", "3a", 0, 0, 0], ["O", "6c", 0, 0, 0.2681], ["O", "18h", 0.1473, 0.8527, 0.0582]], "relaxed_in": "r²SCAN", "starting_structure": "a guess, made by putting other elements into another crystal's structure, and relaxing or resizing it with learned potentials"}, "ground_state": {"method": "r²SCAN", "program": "dft", "energy_above_hull_meV_per_atom": 0, "magnetic_order": "none"}, "notes_on_the_results": {"notes": ["In 10²¹ V/m², Vzz comes out as −1.62 (asymmetry 0.00) at Pt. That isn't given as a value, since it's what is left of large parts that cancel, on which our codes have disagreed.", "Among the atoms of K, Vzz lies along 3 different directions."]}, "run_times": {"this_property": ["r²SCAN single point with electric field gradients (15 atoms, 196 k-points): 13 s on 4 vCPUs (Intel Xeon)."]}}